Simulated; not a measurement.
{"material": "amorphous SiO₂/largely crystalline HfO₂ with an oxide layer of 50% La and 50% Mo", "family": "dipole layers between amorphous silica and largely crystalline hafnia", "design": {"dopant": "La", "codopant": "Mo", "share": 50}, "added_cations_1e14_per_cm2": {"La": 3.63, "Mo": 3.63}, "method": "Learned potentials made this structure. NEP89 quenched the two films, and PET-MAD relaxed them, and then, with every mass set to 25 u, melted the middle of the stack at 5000 K, held it at 3200 K for 4.5 ps, cooled it to 1400 K in 9 ps and then to 100 K, and relaxed it. r²SCAN at 500 eV (PAW, Γ point, dipole correction) then relaxed it for up to 12 steps, towards 0.12 eV/Å. Atoms tagged 0 stayed where the potentials put them, and those tagged 2 moved as one body. The undoped stacks' and crystalline oxides' values were calculated beforehand in the DFT code, with the same PAW files. A threshold shift is the vacuum step of a blank, which is the same stack with a layer of HfO₂, less this stack's.", "check_against_measurements": "This method missed its check: for six elements, differences between mean shifts were 0.32 V off, where 0.25 was allowed and predicting no change gives 0.44. That supports a large change's direction, and not its size. The other quantities are unchecked. No measured shift was compared for Mo.", "limits": "There is no silicon channel, gate metal or fixed charge, and the layer was put at the interface by hand. The potentials have no explicit long-range electrostatics. PET-MAD's energies favour large dipoles more than r²SCAN's do, so it probably exaggerates differences between layers. The slab's free faces can set its gap. The melt's height is fixed by an assumed volume for each oxide, which the added thickness mostly repeats.", "note": "This is one small glass. Its step scatters from glass to glass by 0.6 to 1.2 V, depending on the layer, so only the mean of many is a prediction. A state's shares are as the DFT code divides it among the atoms, and another division would give other shares.", "zero_of_the_shifts": "The blank only adds HfO₂ to HfO₂, which should shift nothing, yet its vacuum step lies 0.26 ± 0.05 V from that of the stack with no layer, for an unknown cause. So the zero of these shifts is unsure by about that much, and those from the blank were mostly more negative than the measured ones.", "threshold_shift_of_all_cells_V": {"mean": -0.446, "standard_error": 0.066, "cells": 127, "mean_from_the_stack_with_no_layer": -0.179}, "r2SCAN": {"vacuum_step_hafnia_less_silica_eV": -2.254, "slab_gap_eV": 2.984, "highest_filled_state_shares": {"Si": 0.03, "O": 0.95, "Hf": 0.0, "La": 0.01, "Mo": 0.0}, "lowest_empty_state_shares": {"Si": 0.01, "O": 0.41, "Hf": 0.01, "La": 0.02, "Mo": 0.55}, "threshold_shift_V": 0.112, "largest_force_left_eV_per_angstrom": 0.898, "dopants": {"La": {"effective_coordination_number": 5.56, "oxygen_bond_angstrom": 2.442, "share_of_its_oxygens_on_Si": 0.4, "share_of_its_oxygens_on_Hf": 0.3}, "Mo": {"effective_coordination_number": 4.11, "oxygen_bond_angstrom": 1.804, "share_of_its_oxygens_on_Si": 0.28, "share_of_its_oxygens_on_Hf": 0.28}}, "Si_O_Si_bridges": 43, "oxygens_on_one_Si": 10, "O_O_bonds": 0}, "structure_from_the_learned_potentials": {"cell_angstrom": [10.5, 10.5, 30.0], "elements": "Si Si O O O Si O Si Si O O Si O O Si O O O O O O Si O O Si Si Si Si O O O Si O O O O Si O Si O O O O O Si O O O Si O O Si O Si O O Si O O O Si O Si O O O O O Si O Si O Hf O Hf O O O O O O O O O Hf Hf Hf Hf O O O O O O O Hf Hf Hf O O O O O Hf Hf O O O O Hf O Hf O O O Hf O Hf Hf O Hf O O Hf O O O O Hf Hf Hf O Hf O O O O O Hf O Hf O O O O La O O O Mo La Mo O O O O O La Mo O O O Mo O O O O La O O", "tags": "11010011101110000100101101000010011000100000001101111100010111110011101111111111112121212122211211222122222122221212212212121221212111212111122211111111111111111111111111", "positions_angstrom": [[7.466, 4.711, 13.016], [5.736, 7.53, 9.434], [6.332, 1.3, 5.124], [1.187, 3.648, 11.393], [5.314, 8.679, 8.331], [4.929, 1.329, 5.978], [4.482, 1.93, 11.735], [7.253, 3.306, 10.168], [1.656, 0.539, 12.384], [9.841, 3.925, 6.851], [5.667, 3.406, 9.821], [2.247, 1.541, 15.029], [1.169, 1.161, 10.935], [1.359, 10.039, 5.371], [8.41, 9.022, 7.318], [3.289, 8.158, 5.551], [5.456, 6.79, 6.347], [7.656, 4.104, 11.513], [3.045, 9.826, 7.564], [9.927, 9.384, 6.889], [4.479, 6.635, 9.925], [8.284, 3.799, 7.313], [3.034, 2.717, 9.79], [1.981, 1.791, 13.407], [10.483, 0.13, 6.016], [9.48, 6.872, 12.388], [7.74, 1.018, 5.898], [6.879, 6.454, 7.042], [4.402, 2.863, 6.058], [0.426, 1.409, 6.886], [0.495, 10.269, 13.163], [3.821, 6.833, 6.33], [3.861, 0.31, 5.287], [4.076, 4.472, 11.552], [5.847, 10.396, 11.967], [8.003, 7.577, 6.713], [0.567, 2.962, 7.277], [3.082, 6.84, 7.808], [1.463, 2.589, 10.2], [7.867, 2.301, 6.885], [8.279, 9.181, 8.91], [9.19, 0.723, 5.145], [6.716, 6.516, 8.661], [3.444, 5.372, 5.703], [4.472, 10.071, 8.337], [1.948, 3.514, 6.703], [0.748, 1.439, 15.654], [4.248, 0.001, 9.864], [2.856, 9.693, 5.933], [8.095, 3.842, 14.22], [7.43, 1.731, 10.534], [3.391, 5.822, 9.015], [6.586, 8.178, 10.625], [7.272, 0.715, 11.832], [8.104, 3.951, 8.904], [0.556, 2.949, 8.895], [3.469, 4.04, 6.653], [2.32, 5.854, 12.612], [7.447, 10.14, 6.68], [8.091, 6.194, 12.922], [4.33, 3.148, 10.688], [3.073, 10.237, 12.163], [1.412, 5.256, 11.396], [10.434, 5.757, 11.699], [3.98, 4.497, 8.158], [5.157, 0.792, 7.511], [2.068, 5.608, 9.927], [8.32, 10.059, 11.428], [4.402, 0.329, 11.439], [7.414, 4.981, 6.617], [8.106, 8.783, 10.483], [9.166, 7.735, 11.043], [7.615, 6.68, 20.809], [7.714, 0.011, 19.106], [7.639, 1.397, 20.675], [3.471, 2.458, 15.466], [0.663, 10.336, 19.207], [5.789, 4.134, 17.219], [4.242, 7.829, 19.153], [2.723, 10.408, 15.301], [3.947, 5.197, 19.055], [9.405, 2.654, 21.159], [2.394, 9.611, 24.867], [5.862, 7.926, 21.186], [2.392, 2.927, 23.342], [2.351, 3.919, 19.545], [5.891, 8.176, 23.348], [9.432, 9.238, 19.515], [4.142, 6.772, 22.862], [5.892, 2.654, 21.18], [9.393, 9.607, 24.872], [7.642, 9.294, 23.055], [2.391, 1.551, 24.814], [2.617, 0.113, 20.664], [4.071, 2.614, 19.208], [4.144, 0.261, 24.439], [2.298, 9.076, 19.252], [9.536, 3.809, 19.407], [2.392, 6.801, 24.817], [0.642, 9.294, 23.052], [0.645, 6.773, 22.861], [0.506, 4.109, 14.88], [0.642, 4.044, 23.049], [5.892, 2.928, 23.342], [7.643, 0.26, 24.44], [2.39, 4.359, 24.868], [7.641, 6.774, 22.861], [2.42, 5.357, 21.029], [4.141, 1.523, 22.858], [7.643, 5.511, 24.441], [0.645, 1.522, 22.856], [9.392, 2.926, 23.342], [9.421, 7.909, 21.217], [5.894, 4.355, 24.871], [9.386, 0.168, 20.974], [4.142, 5.511, 24.443], [7.644, 1.522, 22.857], [5.971, 9.156, 19.317], [0.643, 5.51, 24.44], [9.393, 6.798, 24.815], [0.708, 1.198, 20.729], [4.143, 4.045, 23.054], [0.598, 7.851, 19.24], [9.392, 8.177, 23.346], [5.781, 0.139, 20.679], [4.146, 9.297, 23.05], [9.392, 1.546, 24.81], [9.579, 4.188, 17.334], [2.394, 8.177, 23.345], [4.174, 1.373, 20.794], [0.643, 0.261, 24.438], [2.416, 7.882, 21.079], [4.146, 6.531, 20.706], [4.255, 10.189, 18.298], [5.892, 9.605, 24.876], [7.63, 2.956, 19.259], [9.393, 4.357, 24.869], [2.388, 2.636, 21.217], [5.705, 3.851, 19.121], [6.061, 5.442, 20.394], [0.647, 6.526, 20.725], [5.894, 1.545, 24.809], [7.643, 4.045, 23.052], [5.89, 6.796, 24.817], [7.611, 1.423, 13.213], [0.402, 8.978, 15.136], [0.949, 6.426, 16.362], [2.133, 4.171, 17.298], [7.807, 1.402, 16.482], [4.129, 5.625, 13.119], [3.476, 6.409, 16.992], [7.917, 10.152, 16.639], [2.441, 8.683, 17.254], [7.673, 7.924, 19.266], [9.435, 9.442, 17.373], [3.818, 5.438, 14.872], [4.572, 8.234, 15.818], [9.639, 2.099, 14.054], [0.602, 4.694, 16.495], [10.186, 7.577, 13.637], [5.862, 4.67, 13.424], [4.734, 7.162, 12.876], [4.116, 9.799, 16.43], [0.7, 5.122, 19.24], [6.485, 9.194, 17.241], [0.684, 2.587, 19.269], [5.246, 0.458, 15.774], [5.755, 2.9, 15.296], [8.42, 9.712, 15.033], [9.158, 5.404, 20.589]]}, "structure_after_r2SCAN": {"cell_angstrom": [10.5, 10.5, 30.0], "elements": "Si Si O O O Si O Si Si O O Si O O Si O O O O O O Si O O Si Si Si Si O O O Si O O O O Si O Si O O O O O Si O O O Si O O Si O Si O O Si O O O Si O Si O O O O O Si O Si O Hf O Hf O O O O O O O O O Hf Hf Hf Hf O O O O O O O Hf Hf Hf O O O O O Hf Hf O O O O Hf O Hf O O O Hf O Hf Hf O Hf O O Hf O O O O Hf Hf Hf O Hf O O O O O Hf O Hf O O O O La O O O Mo La Mo O O O O O La Mo O O O Mo O O O O La O O", "tags": "11010011101110000100101101000010011000100000001101111100010111110011101111111111112121212122211211222122222122221212212212121221212111212111122211111111111111111111111111", "positions_angstrom": [[7.504, 4.932, 12.838], [5.747, 7.54, 9.433], [6.332, 1.3, 5.124], [1.227, 3.629, 11.359], [5.314, 8.679, 8.331], [4.929, 1.329, 5.978], [4.5, 1.964, 11.694], [7.242, 3.315, 10.124], [1.736, 0.609, 12.413], [9.841, 3.925, 6.851], [5.68, 3.267, 9.694], [2.576, 2.044, 14.867], [1.198, 1.138, 10.949], [1.359, 10.039, 5.371], [8.41, 9.022, 7.318], [3.289, 8.158, 5.551], [5.456, 6.79, 6.347], [7.559, 4.289, 11.362], [3.045, 9.826, 7.564], [9.927, 9.384, 6.889], [4.475, 6.651, 9.908], [8.284, 3.799, 7.313], [3.038, 2.65, 9.725], [2.034, 1.961, 13.303], [10.483, 0.13, 6.016], [9.58, 6.91, 12.204], [7.74, 1.018, 5.898], [6.879, 6.454, 7.042], [4.402, 2.863, 6.058], [0.426, 1.409, 6.886], [0.608, 10.42, 13.325], [3.821, 6.833, 6.33], [3.861, 0.31, 5.287], [4.153, 4.493, 11.383], [5.913, 10.479, 12.038], [8.003, 7.577, 6.713], [0.567, 2.962, 7.277], [3.082, 6.84, 7.808], [1.479, 2.557, 10.169], [7.867, 2.301, 6.885], [8.279, 9.181, 8.91], [9.19, 0.723, 5.145], [6.716, 6.516, 8.661], [3.444, 5.372, 5.703], [4.472, 10.071, 8.337], [1.948, 3.514, 6.703], [1.256, 2.575, 15.682], [4.296, -0.025, 9.89], [2.856, 9.693, 5.933], [8.249, 4.019, 13.946], [7.53, 1.792, 10.609], [3.404, 5.821, 8.992], [6.613, 8.184, 10.627], [7.364, 0.753, 11.875], [8.104, 3.951, 8.904], [0.556, 2.949, 8.895], [3.469, 4.04, 6.653], [2.35, 5.96, 12.353], [7.447, 10.14, 6.68], [8.139, 6.403, 12.781], [4.343, 3.121, 10.582], [3.146, 10.289, 12.23], [1.389, 5.243, 11.265], [10.382, 5.687, 11.512], [3.98, 4.497, 8.158], [5.157, 0.792, 7.511], [2.033, 5.551, 9.798], [8.351, 10.06, 11.442], [4.469, 0.357, 11.451], [7.414, 4.981, 6.617], [8.123, 8.806, 10.467], [9.288, 7.805, 10.894], [7.954, 6.752, 20.365], [8.03, 0.07, 18.66], [7.961, 1.469, 20.224], [3.947, 2.829, 14.905], [0.966, 10.42, 18.78], [6.245, 4.22, 16.864], [4.556, 7.91, 18.744], [2.79, 10.927, 15.372], [4.328, 5.27, 18.67], [9.759, 2.74, 20.712], [2.727, 9.683, 24.418], [6.199, 8.012, 20.758], [2.725, 2.999, 22.892], [2.691, 4.007, 19.051], [6.225, 8.248, 22.898], [9.748, 9.307, 19.098], [4.476, 6.844, 22.412], [6.203, 2.732, 20.736], [9.727, 9.679, 24.423], [7.975, 9.366, 22.605], [2.725, 1.622, 24.365], [2.88, 0.211, 20.329], [4.412, 2.681, 18.743], [4.478, 0.333, 23.99], [2.604, 9.185, 18.918], [9.876, 3.874, 18.929], [2.726, 6.873, 24.368], [0.976, 9.366, 22.602], [0.978, 6.845, 22.411], [0.602, 4.509, 14.258], [0.975, 4.116, 22.6], [6.226, 2.999, 22.892], [7.977, 0.332, 23.991], [2.723, 4.431, 24.419], [7.974, 6.846, 22.412], [2.75, 5.453, 20.569], [4.474, 1.595, 22.408], [7.976, 5.582, 23.991], [0.978, 1.594, 22.407], [9.726, 2.998, 22.892], [9.735, 7.988, 20.787], [6.227, 4.427, 24.422], [9.693, 0.25, 20.543], [4.475, 5.583, 23.993], [7.977, 1.594, 22.408], [6.275, 9.223, 18.941], [0.976, 5.582, 23.99], [9.726, 6.869, 24.365], [1.014, 1.304, 20.288], [4.476, 4.117, 22.604], [0.906, 7.922, 18.839], [9.726, 8.248, 22.896], [6.12, 0.232, 20.271], [4.479, 9.369, 22.601], [9.726, 1.618, 24.361], [9.93, 4.262, 16.85], [2.727, 8.249, 22.895], [4.48, 1.44, 20.32], [0.977, 0.333, 23.988], [2.744, 7.967, 20.672], [4.482, 6.594, 20.279], [4.423, 10.334, 18.084], [6.225, 9.677, 24.426], [7.976, 3.0, 18.829], [9.726, 4.429, 24.42], [2.727, 2.734, 20.759], [6.043, 3.936, 18.726], [6.404, 5.522, 20.012], [0.956, 6.576, 20.284], [6.227, 1.617, 24.36], [7.976, 4.117, 22.602], [6.223, 6.868, 24.367], [7.761, 1.488, 13.236], [0.697, 8.731, 14.995], [1.275, 6.401, 16.009], [2.578, 4.357, 16.913], [8.283, 1.336, 15.947], [4.166, 5.765, 12.858], [3.708, 6.561, 16.658], [8.142, 10.085, 16.239], [2.64, 8.789, 16.918], [7.988, 8.002, 18.83], [9.711, 9.406, 16.937], [3.762, 5.688, 14.577], [4.602, 8.578, 15.35], [9.857, 2.353, 13.95], [0.97, 4.616, 15.963], [10.431, 7.547, 13.392], [5.937, 4.903, 13.316], [4.748, 7.308, 12.599], [4.25, 10.055, 16.175], [1.016, 5.174, 18.834], [6.6, 9.302, 16.884], [1.014, 2.652, 18.801], [5.421, 0.687, 15.573], [6.231, 2.945, 14.941], [8.399, 9.417, 14.69], [9.467, 5.478, 20.113]]}, "run_times": ["melt and quench of 2 cells with the learned potential PET-MAD, 64 runs (170 atoms): 2,538 to 6,444 s each on 4 vCPUs (AMD EPYC, Intel Xeon).", "r²SCAN relaxation, 128 runs (170 atoms): 143 to 1,009 s each on 16 vCPUs (AMD EPYC, Intel Xeon).", "HSE06 single point, 4 runs (170 atoms): 505 to 1,265 s each on 16 vCPUs (AMD EPYC, Intel Xeon)."]}